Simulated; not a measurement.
{"stack_from_the_bottom_up": "Mo-terminated Mo3Al(001) | about 7.5 Cl atoms per nm² | AlMo2-terminated Mo3Al(001)", "subject": "The electrical resistance and the adhesion of a join that holds foreign atoms, such as an etch, a precursor or the air leaves, as at the floor of a via in a chip's wiring.", "series": ["Conductors on both sides of about 7.5 Cl atoms per nm² (what changes is the conductor)", "About 7.5 foreign atoms per nm² between two crystals of Mo-terminated Mo3Al(001) (what changes is their element)"], "method": {"structure": "Plane-wave PAW r²SCAN in our DFT code, at 0 K, with a smooth cutoff centred on 450 eV and no spin–orbit coupling. The slab has 118 atoms and 73 Å², with vacuum beyond it and a dipole correction. Its crystals share one plane lattice, at which each bulk was relaxed along the normal. Each lead's outer planes keep that bulk's spacing, and the upper ones move as one block. The rest was relaxed with 12 k-points in the plane and 0.2 eV of Gaussian smearing, without spin.", "search": "The learned potentials PET-MAD-XS and PET-MAD proposed forms, in 2,250 relaxations and short anneals. Those varied each crystal's translation and twin, the foreign atoms' places, those of a compound's unlike atoms, and the number of each lead's atoms at its face (by whole formula units), which come from or go to its bulk. The first, independent searches ended 0.00, 0.20, 0.20 and 0.39 J/m² over PET-MAD's lowest, and others went on from their forms, so a lower one may well exist. r²SCAN relaxed 14 forms, and the lowest that kept both leads' crystals whole is given. The faces, their orientation and the repeat were chosen, and the foreign atoms were kept at the join and from forming a gas's molecules, so their loss wasn't tried.", "resistance": "Landauer transmission at zero bias between two semi-infinite perfect crystals, from plane-wave PAW DFT in our DFT code, in r²SCAN, PBEsol and LAK (the meta-GGA of Lebeda, Aschebrock and Kümmel), all on one structure. The junction's potential comes from a slab of 262 atoms, with about 15 Å or more of each crystal, k-points that span 38 Å or more, a Gaussian smearing of 0.1 eV and no search for lower electronic states. Each crystal's potential comes from a bulk run of its own. The plane waves fade out smoothly around 450 eV in r²SCAN, 390 eV in PBEsol and 570 eV in LAK. The conductance per area, G, is averaged over the electrons' energies at 300 K, with the atoms at rest, and is summed over 72 inequivalent k-points in r²SCAN, on a fixed mesh of 14×10. With G₁ and G₂ the perfect crystals' ballistic conductances, the specific resistance is 1/G − (1/G₁ + 1/G₂)/2, a formula that takes the arriving electrons' directions to be randomised. 1 fΩ m² is 10⁻¹⁵ Ω m².", "adhesion": "The work of separation is the least that was found for a cut at the join, with the foreign atoms free to take any place on either face, so a fast crack may need more. The leads' atoms only relax after each such move, though that can rebuild a face. None comes from or goes to the bulk on parting, so the faces keep any vacancies of the join. The potentials relaxed 691 partings, and r²SCAN their best 6. Those came from two independent searches, whose works differed by 0.03 J/m² (1.6%). They tried other places for the foreign atoms only in cuts that ran among them or within about a plane of the nearest, though then from any depth, and only relaxed the other cuts. Each half keeps the stack's plane lattice, and was shaken and relaxed by r²SCAN, with no other search for reconstructions. The energies are single points with 24 k-points and 0.15 eV of smearing, extrapolated to none, each with a search for lower electronic states, which tries other magnetic orders in r²SCAN only. PBEsol and RPBE use r²SCAN's structures, scaled evenly to their own mean volume of the two leads."}, "checks_and_errors": {"resistance": "This method missed its lab check. On sharp joins of 27 pairs of elemental metals, the main method differed from the resistances measured in cold, mostly sputtered multilayers by a factor of 1.8 on average, with 16 too high, and several off by over threefold. A magnet counted by a quarter of the sum of its two spins' resistances. Without the 4 pairs that mix most in those samples the mean factor was 1.6. Where two pairs' measurements differ by over 75%, it ordered them rightly 83% of the time. Through a layer of h-BN it was many orders of magnitude under the one measurement, whose transferred sheet may not have been in clean contact. We found no usable measurement for a conducting liner, a residue or a compound's join. As a second code, SIESTA with TBtrans repeated 88 of our smaller junctions in PBEsol, on the same structures and by the same formula. Of those, 53 had a liner or residue, and 81 were drawn at random. It gave no result on 2 more. It hadn't finished 2 more. Our DFT code's whole resistance differed from SIESTA's by a median 1.9%, and by at most 17%.", "adhesion": "Works of adhesion missed our lab check, on 12 similar pairs, nearly all with Cu. Clean cells at 0 K differed from the measurements, most of which were made hot, by 99% of their size on average (10 too high).", "our_tests_of_these_stacks": "In 12 stacks, longer leads with refined k-points moved the resistance by under 4%, but by 9% through graphene. In eight, denser k-points moved the work by under 1%. The structure is far less sure. Nearly tied forms have differed twofold in resistance. In ten such joins a repeat of 1.6 to 2 times the area, with nearly the same amount, changed the resistance by a median 11% and by up to 33%. It changed the work by a median 11% and by up to 43%, except that the weakest join's doubled. Those changes include any misses of the searches. In 12 drawn at random, a search of twice the effort from another seed ended over 0.01 J/m² lower twice and higher twice, by up to 0.09 J/m² (about 4% of a typical work). ", "limits": "A join with foreign atoms is in the lowest form that was found with the conductors' faces free to rearrange, and not as a process would leave it. Leads of one conductor are aligned or twinned, so their clean join has no ordinary grain boundary and little or no resistance, whereas two conductors' has its own. The repeat is too small for wide islands. Semilocal functionals can make an oxide or a halide conduct too well."}, "layers_in_r²SCAN": {"lower Mo3Al": {"crystal": "A15", "surface_cells": 3, "principal_strains_in_the_plane_percent": [0.0, 0.0], "strain_along_the_normal_percent": 0.0}, "Cl": {"atoms": {"Cl": 6}, "atoms_per_nm2": 8.2, "range_of_their_heights_A": 3.1}, "upper Mo3Al": {"crystal": "A15", "surface_cells": 3, "principal_strains_in_the_plane_percent": [0.0, 0.0], "strain_along_the_normal_percent": 0.0, "least_angle_between_its_closest_rows_and_those_of_the_crystal_below_deg": 0}, "the_conductor's_atoms_at_the_join_beyond_two_perfect_faces": 16}, "resistance": {"by_method": {"r²SCAN": {"specific_resistance_fOhm_m2": 3.42, "conductance_per_fOhm_m2": 0.1925, "perfect_crystal's_ballistic_conductance_per_fOhm_m2": 0.564, "percent_of_channels_reflected": 65.9, "change_in_the_resistance_on_every_other_k_point_percent": -2.2}, "PBEsol": {"specific_resistance_fOhm_m2": 3.35, "conductance_per_fOhm_m2": 0.194, "perfect_crystal's_ballistic_conductance_per_fOhm_m2": 0.556, "percent_of_channels_reflected": 65.1, "change_in_the_resistance_on_every_other_k_point_percent": -2.4}, "LAK": {"specific_resistance_fOhm_m2": 3.46, "conductance_per_fOhm_m2": 0.193, "perfect_crystal's_ballistic_conductance_per_fOhm_m2": 0.581, "percent_of_channels_reflected": 66.8, "change_in_the_resistance_on_every_other_k_point_percent": -1.7}}, "range_across_methods_as_percent_of_their_mean": 3.1, "what_it_adds_to_a_via_of_10_by_10_nm_in_r²SCAN_ohm": 34.2}, "adhesion": {"the weakest cut": {"work_of_separation_J_m2": {"r²SCAN": 1.58, "PBEsol": 1.87, "RPBE": 1.03}, "Cl_atoms_on_each_half": {"lower": 4, "upper": 2}, "outer_layers_of_each_relaxed_half_ending_at_its_face": {"lower": "3 Mo / 4 Mo + 2 Al + 2 Cl / 1 Mo / 2 Cl", "upper": "7 Mo + 2 Al / 2 Mo + 1 Al / 4 Mo + 2 Al + 1 Cl (over 0.8 Å) / 1 Cl"}, "work_functions_of_the_parted_faces_in_r²SCAN_eV": {"lower half": 4.46, "upper half": 4.49}}}, "other_low_forms": [{"r²SCAN_energy_over_the_given_form_J_m2": 0.063, "r²SCAN_specific_resistance_fOhm_m2": 3.44}, {"r²SCAN_energy_over_the_given_form_J_m2": 0.093, "r²SCAN_specific_resistance_fOhm_m2": 3.66}], "with_copper_for_comparison": {"Cu(111) | about 7.5 Cl atoms per nm² | Cu(111)": {"specific_resistance_fOhm_m2": {"r²SCAN": 3.69, "PBEsol": 2.92, "LAK": 4.34}, "work_of_separation_J_m2": {"r²SCAN": 0.26, "PBEsol": 0.26}}}, "bonds_and_charges_in_r²SCAN": {"Cl": {"its_atoms": {"Cl": {"atoms": 6, "mean_hirshfeld_moment_muB": 0.0}}, "their_neighbours": {"Cl-Al": {"shortest_A": 2.33, "within_2.68_A": {"for_each_atom": 0.5, "mean_A": 2.43}}, "Cl-Cl": {"shortest_A": 2.81}, "Cl-Mo": {"shortest_A": 2.38, "within_2.96_A": {"for_each_atom": 3.0, "mean_A": 2.51}}}, "the_leads'_atoms_within_its_range_of_heights": {"Mo": {"atoms": 9, "mean_hirshfeld_moment_muB": 0.0}, "Al": {"atoms": 4, "mean_hirshfeld_moment_muB": 0.0}}, "the_leads'_atoms_that_it_touches_beyond_that_range": {"Mo": {"atoms": 8, "mean_hirshfeld_moment_muB": 0.0}, "Al": {"atoms": 1, "mean_hirshfeld_moment_muB": 0.0}}}, "the leads' deeper relaxed planes": {"lower Mo3Al": {"Mo": {"atoms": 16, "mean_hirshfeld_moment_muB": 0.0}, "Al": {"atoms": 6, "mean_hirshfeld_moment_muB": 0.0}}, "upper Mo3Al": {"Mo": {"atoms": 18, "mean_hirshfeld_moment_muB": 0.0}, "Al": {"atoms": 6, "mean_hirshfeld_moment_muB": 0.0}}}}, "notes": ["From the bottom up, the repeat's layers of atoms around the Cl are 3 Mo / 6 Mo + 3 Al / 3 Mo / 4 Mo + 2 Al + 2 Cl / 2 Cl + 1 Mo / 4 Mo + 2 Al + 2 Cl / 2 Mo + 1 Al / 7 Mo + 2 Al / 3 Mo, with 1.2, 1.2, 1.2, 1.2, 1.5, 1.1, 1.3 and 1.2 Å between their mean heights. The plane there that the fewest bonds between the leads' atoms cross has 44% as many as in the lower crystal, counting a bond as fading from 2.85 to 3.18 Å.", "r²SCAN found moments of up to 0.5 μB in the stack and 0.4 μB in the upper half, counting the slab's far faces. The other methods' single points lost them, so those moments may be an artefact of r²SCAN."], "structure": {"about": "The relaxed slab. Its first 21 atoms and its next 15 are perfect crystal, which the lower and the upper lead continue.", "cell_A": [[6.9949, 0.0, 0.0], [-3.4975, 10.4924, 0.0], [0.0, 0.0, 37.0]], "atoms_A": [["Mo", -0.874, 7.869, 8.973], ["Mo", 6.121, 0.874, 8.973], ["Mo", 2.623, 4.372, 8.973], ["Mo", -2.623, 9.618, 8.973], ["Mo", 4.372, 2.623, 8.973], ["Mo", 0.874, 6.121, 8.973], ["Al", 3.497, 0.0, 8.973], ["Al", 0.0, 3.497, 8.973], ["Al", 3.497, 6.995, 8.973], ["Mo", 1.749, 1.749, 7.737], ["Mo", -1.749, 5.246, 7.737], ["Mo", 1.749, 8.744, 7.737], ["Mo", -0.874, 9.618, 6.5], ["Mo", -0.874, 2.623, 6.5], ["Mo", 2.623, 6.121, 6.5], ["Mo", 4.372, 0.874, 6.5], ["Mo", 0.874, 4.372, 6.5], ["Mo", -2.623, 7.869, 6.5], ["Al", 0.0, 0.0, 6.5], ["Al", 3.497, 3.497, 6.5], ["Al", 0.0, 6.995, 6.5], ["Mo", 5.201, 5.286, 27.575], ["Mo", 1.704, 8.783, 27.575], ["Mo", 1.704, 1.789, 27.575], ["Al", -0.045, 3.537, 28.812], ["Al", 3.452, 7.035, 28.812], ["Al", 3.452, 0.04, 28.812], ["Mo", 4.327, 2.663, 28.812], ["Mo", 0.829, 6.16, 28.812], ["Mo", -2.668, 9.658, 28.812], ["Mo", 6.076, 0.914, 28.812], ["Mo", 2.578, 4.412, 28.812], ["Mo", -0.919, 7.909, 28.812], ["Mo", 5.201, 5.286, 30.049], ["Mo", 1.704, 8.783, 30.049], ["Mo", 1.704, 1.789, 30.049], ["Mo", 1.676, 1.765, 15.178], ["Mo", 5.233, 5.247, 15.127], ["Mo", 0.765, 6.125, 18.974], ["Mo", -0.842, 7.834, 13.903], ["Mo", 6.095, 0.864, 13.925], ["Mo", 2.611, 4.384, 13.915], ["Mo", -2.595, 9.631, 13.905], ["Mo", 4.353, 2.667, 13.864], ["Mo", 0.87, 6.099, 13.916], ["Al", 3.504, 0.004, 13.901], ["Al", -0.01, 3.48, 13.902], ["Al", 3.499, 7.004, 13.89], ["Mo", 1.745, 1.755, 12.717], ["Mo", -1.752, 5.243, 12.664], ["Mo", 1.758, 8.739, 12.71], ["Mo", -0.88, 9.625, 11.445], ["Mo", -0.875, 2.622, 11.432], ["Mo", 2.618, 6.123, 11.439], ["Mo", 4.378, 0.869, 11.439], ["Mo", 0.875, 4.372, 11.443], ["Mo", -2.623, 7.873, 11.432], ["Al", -0.001, 0.004, 11.441], ["Al", 3.49, 3.493, 11.421], ["Al", 0.001, 7.004, 11.429], ["Mo", 1.745, 1.75, 10.175], ["Mo", -1.748, 5.246, 10.178], ["Mo", 1.753, 8.742, 10.171], ["Al", 3.489, 3.567, 21.451], ["Al", -0.076, 7.022, 21.423], ["Al", 0.002, 3.551, 18.865], ["Mo", 0.832, 4.414, 21.407], ["Mo", 4.275, 7.877, 21.413], ["Mo", 4.286, 0.944, 21.462], ["Mo", -0.874, 2.701, 21.45], ["Mo", 2.571, 6.164, 21.388], ["Mo", -0.898, 9.658, 21.469], ["Mo", 5.2, 5.289, 22.65], ["Mo", 1.68, 8.786, 22.585], ["Mo", 1.719, 1.765, 22.643], ["Al", -0.035, 3.535, 23.894], ["Al", 3.442, 7.038, 23.881], ["Al", 3.456, 0.038, 23.911], ["Mo", 4.335, 2.666, 23.884], ["Mo", 0.828, 6.165, 23.877], ["Mo", -2.681, 9.658, 23.854], ["Mo", 6.075, 0.894, 23.848], ["Mo", 2.585, 4.418, 23.886], ["Mo", -0.922, 7.912, 23.881], ["Mo", 5.201, 5.291, 25.094], ["Mo", 1.709, 8.788, 25.077], ["Mo", 1.694, 1.783, 25.084], ["Al", 3.45, 3.535, 26.364], ["Al", -0.04, 7.038, 26.365], ["Al", 6.944, 0.04, 26.362], ["Mo", 0.835, 4.412, 26.365], ["Mo", 4.326, 7.908, 26.361], ["Mo", 4.321, 0.92, 26.363], ["Mo", 6.074, 2.662, 26.361], ["Mo", 2.578, 6.16, 26.367], ["Mo", -0.924, 9.653, 26.365], ["Mo", 2.662, 6.106, 16.368], ["Cl", 3.122, 1.484, 17.342], ["Mo", 0.769, 4.387, 16.381], ["Al", 0.009, 6.955, 16.381], ["Mo", 2.628, 4.449, 18.95], ["Mo", 5.184, 5.285, 20.142], ["Cl", 5.68, 0.368, 16.29], ["Al", 3.435, 3.582, 16.37], ["Mo", -1.14, 7.775, 19.041], ["Cl", 0.5, 8.972, 17.726], ["Cl", -2.104, 10.048, 16.261], ["Mo", 5.204, 5.258, 17.65], ["Cl", 5.495, 0.446, 19.357], ["Cl", -1.951, 10.229, 19.281], ["Al", 3.363, 7.026, 18.849], ["Mo", -2.553, 7.71, 16.339], ["Mo", 1.6, 8.647, 20.058], ["Mo", 1.804, 8.712, 15.133], ["Al", 1.883, 2.056, 20.095], ["Mo", 0.004, 0.037, 21.206], ["Mo", 4.462, 2.754, 19.004], ["Mo", 6.007, 2.761, 16.339]]}, "run_times": ["r²SCAN relaxation of a bulk crystal, in our DFT code (8 atoms): 6 s on 16 vCPUs (AMD EPYC).", "r²SCAN relaxation of the bulk crystals on their common plane lattice, in our DFT code (8 atoms): 18 s on 16 vCPUs (Intel Xeon).", "search for the stack's forms with the learned potentials PET-MAD-XS and PET-MAD, 7 runs (102 to 118 atoms): 1,190 to 4,532 s each on 16 vCPUs (AMD EPYC, Intel Xeon).", "r²SCAN relaxation of the stack, in our DFT code, 14 runs (102 to 118 atoms): 880 to 4,030 s each on 16 vCPUs (Intel Xeon).", "r²SCAN single point of a strained bulk crystal, in our DFT code (8 atoms): 30 s on 16 vCPUs (Intel Xeon).", "r²SCAN single point, in our DFT code, 3 runs (118 atoms): 174 to 305 s each on one H100.", "search for the weakest cut with the learned potentials PET-MAD-XS and PET-MAD, 2 runs (118 atoms): 257 to 346 s each on 16 vCPUs (AMD EPYC, Intel Xeon).", "r²SCAN relaxation of one of the parted halves, in our DFT code, 12 runs (57 to 61 atoms): 70 to 629 s each on 16 vCPUs (AMD EPYC, AMD EPYC 9755, Intel Xeon).", "r²SCAN single point, in our DFT code, 2 runs (59 atoms): 2,231 to 2,589 s each on 16 vCPUs (AMD EPYC, Intel Xeon).", "PBEsol relaxation of a bulk crystal, in our DFT code (8 atoms): 24 s on 16 vCPUs (Intel Xeon).", "PBEsol single point, in our DFT code, 2 runs (59 atoms): 295 to 424 s each on 16 vCPUs (Intel Xeon, Intel Xeon 6975P-C).", "RPBE relaxation of a bulk crystal, in our DFT code (8 atoms): 21 s on 16 vCPUs (Intel Xeon).", "RPBE single point, in our DFT code, 2 runs (59 atoms): 437 to 661 s each on 16 vCPUs (AMD EPYC, Intel Xeon).", "PBEsol single point, in our DFT code (118 atoms): 22 s on one H100.", "RPBE single point, in our DFT code (118 atoms): 28 s on one H100.", "r²SCAN transmission in our DFT code, 3 runs (262 atoms): 141 to 169 s each on one H100.", "PBEsol transmission in our DFT code (262 atoms): 133 s on one H100.", "LAK transmission in our DFT code (262 atoms): 202 s on one H100."]}